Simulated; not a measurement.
{"material": "amorphous Si₈₉Al₁₁ oxynitride with 10% N", "family": "silicate glasses and oxynitrides", "design": {"base": "Si", "second": "Al", "second_percent": 11, "third": null, "third_percent": 0, "fourth": null, "fourth_percent": 0, "nitrogen": 10}, "nominal_atomic_percent": {"Al": 3.86, "N": 6.49, "O": 58.45, "Si": 31.2}, "method": "One cell of this glass, which learned potentials quenched from the melt and DFT then relaxed. One cell's values scatter about the glass's. Springs kept the hot anions from pairing. So fast a quench leaves more disorder than a real glass has, and the composition may really crystallise or unmix. VASP then calculated the cells in r²SCAN+rVV10 at one k-point, without spin. A cell counts as relaxed if no force is over 0.15 eV/Å. A learned potential proposes how the ions follow a strain or a field, and directions in which it slides are pinned. That can leave one cell's modulus a fifth too high. The moduli are Voigt's averages, an upper bound. Neighbours are counted within 1.32 times the cation's usual distance to its three nearest anions, and their means are over the cations. The mean bond length averages each kind of bond's median. The formation energy is from the elements' crystals and molecules, whose runs had their own cutoff and k-meshes, with no correction. The electrons' responses are plain r²SCAN's. The spectrum is of independent electrons on a finer mesh, with the empty bands raised by HSE06's shift. Tauc's line is fitted where α is 30,000 to 200,000 per cm, and no gap is given where it ends well below the cells' lowest transitions. The index is at 633 nm, from ε∞ in a finite field, with that spectrum's dispersion.", "check_against_measurements": {"summary": "Against measurements on dense films and bulk glasses of oxides and oxynitrides, this method's mean error, and its root-mean-square error in a change, were: density 1% low and 5% (45 cases); Young's modulus 18% low and 21% (29 cases); index 1% high and 3% (34 cases); dielectric constant κ 3% low and 37% (76 cases); Tauc gap 13% low and 23% (31 cases, and 1 with no value). Over amorphous materials of all sorts, they were 1% high and 2% for 50 bond lengths, and 1% high and 13% for 53 coordination numbers. No formation energy or thermal conductivity was compared.", "properties": {"density": {"bar": "met", "least_change_taken_as_resolved": "12%"}, "Young's modulus": {"bar": "missed, with an error in a change of 21% (23% among films), against a bar of 11% and 64% for predicting no change", "least_change_taken_as_resolved": "26%"}, "refractive index": {"bar": "missed, with an error in a change of 4.1% among films, against a bar of 3.5% and 19% for predicting no change", "least_change_taken_as_resolved": "7%"}, "dielectric constant κ": {"bar": "missed, with an error in a change of 37% (45% among films), against a bar of 15% and 90% for predicting no change", "least_change_taken_as_resolved": "57%"}, "Tauc gap": {"bar": "missed, with an error in a change of 23%, against a bar of 9% and 39% for predicting no change", "least_change_taken_as_resolved": "26%"}, "mean bond length": {"bar": "missed, with an error in a change of 2.7% among films, against a bar of 2% and 22% for predicting no change", "least_change_taken_as_resolved": "4%"}, "mean coordination number": {"bar": "missed, with an error in a change of 13% (15% among films), against a bar of 10% and 69% for predicting no change", "least_change_taken_as_resolved": "17%"}}}, "atoms_in_the_cell": {"Al": 4, "N": 6, "O": 57, "Si": 30}, "density_g_per_cm3": 2.498, "youngs_modulus_gpa": 101.996, "mean_coordination": 4.0, "mean_bond_length_angstrom": 1.646, "formation_energy_ev_per_atom": -2.726, "static_dielectric_constant": 4.813, "refractive_index": 1.565, "tauc_gap_ev": 5.926, "bulk_modulus_gpa": 67.14, "shear_modulus_gpa": 40.903, "electronic_dielectric_constant": 2.417, "hse06_gap_between_levels_at_gamma_ev": 4.956, "failures": [], "structure_from_the_learned_potential": {"cubic_cell_side_angstrom": 10.924, "positions_angstrom": {"Al": [[0.453, 0.015, 1.728], [9.448, 10.186, 3.341], [3.86, 1.896, 0.245], [0.083, 3.66, 5.08]], "N": [[1.882, 9.48, 7.448], [9.554, 0.235, 1.783], [10.519, 2.471, 6.332], [4.663, 9.267, 0.849], [10.09, 4.343, 8.439], [2.856, 8.065, 2.105]], "O": [[0.555, 4.017, 1.89], [7.817, 7.222, 7.216], [8.229, 8.964, 3.421], [4.762, 0.978, 1.33], [10.249, 7.813, 6.562], [2.638, 1.181, 7.101], [3.758, 2.973, 8.656], [6.964, 4.827, 0.022], [0.131, 5.541, 10.749], [5.018, 6.549, 0.776], [6.043, 10.405, 2.959], [1.632, 3.036, 4.603], [9.641, 0.334, 7.459], [1.651, 0.205, 5.024], [5.4, 2.801, 10.577], [3.982, 3.238, 6.095], [2.839, 1.038, 10.029], [9.29, 5.438, 1.919], [2.497, 8.681, 10.177], [7.117, 0.414, 8.228], [5.775, 7.831, 2.932], [9.607, 0.27, 4.763], [5.482, 1.204, 6.282], [5.404, 8.495, 7.493], [2.015, 10.465, 1.115], [4.262, 7.622, 5.27], [1.693, 3.729, 7.33], [2.828, 3.016, 1.07], [8.979, 0.584, 10.048], [9.703, 3.979, 4.046], [9.534, 6.546, 4.349], [3.069, 5.719, 6.391], [8.754, 9.213, 8.566], [6.424, 7.018, 9.394], [0.309, 9.376, 2.778], [3.721, 1.528, 4.156], [3.899, 10.114, 5.871], [1.244, 6.108, 8.38], [9.823, 7.004, 9.031], [7.96, 1.853, 6.188], [0.503, 5.452, 5.831], [6.357, 2.969, 8.079], [0.605, 1.67, 0.461], [7.04, 10.712, 0.597], [1.309, 1.459, 2.728], [7.362, 5.184, 3.726], [0.584, 6.718, 2.111], [4.829, 5.252, 4.318], [1.074, 7.629, 4.484], [5.618, 5.98, 6.848], [6.321, 9.185, 5.2], [5.82, 3.842, 2.082], [0.647, 2.028, 8.845], [7.777, 2.3, 0.838], [4.936, 5.045, 9.421], [6.0, 2.947, 4.434], [0.677, 10.499, 9.731]], "Si": [[10.831, 5.444, 1.398], [8.624, 10.816, 8.626], [2.447, 10.619, 6.391], [10.756, 6.958, 5.292], [10.722, 5.661, 9.167], [8.952, 5.271, 3.506], [2.088, 1.551, 4.212], [6.753, 1.611, 7.203], [4.811, 2.169, 5.166], [5.208, 3.507, 9.061], [2.942, 9.232, 0.784], [6.655, 9.062, 3.624], [1.359, 2.689, 1.543], [6.611, 3.398, 0.743], [4.482, 6.084, 5.678], [1.742, 9.505, 9.028], [5.632, 10.585, 1.397], [4.627, 7.803, 1.785], [6.002, 4.342, 3.624], [1.262, 7.977, 2.873], [10.863, 3.064, 7.85], [1.238, 1.093, 9.971], [9.455, 1.182, 6.075], [1.681, 5.376, 7.037], [9.177, 7.843, 7.824], [6.304, 7.165, 7.768], [4.939, 8.913, 5.985], [3.019, 2.705, 7.264], [5.85, 5.935, 10.446], [8.394, 0.713, 0.659]]}}, "structure_relaxed_by_dft": {"cubic_cell_side_angstrom": 10.896, "positions_angstrom": {"Al": [[0.461, 0.029, 1.729], [9.441, 10.145, 3.33], [3.858, 1.88, 0.223], [0.083, 3.66, 5.057]], "N": [[1.856, 9.423, 7.412], [9.539, 0.231, 1.784], [10.508, 2.461, 6.307], [4.659, 9.244, 0.861], [10.077, 4.331, 8.425], [2.856, 8.041, 2.116]], "O": [[0.552, 4.011, 1.874], [7.79, 7.215, 7.191], [8.228, 8.92, 3.422], [4.758, 0.983, 1.325], [10.219, 7.81, 6.553], [2.616, 1.164, 7.09], [3.737, 2.96, 8.643], [6.951, 4.815, 0.012], [0.149, 5.56, 10.725], [5.002, 6.529, 0.787], [6.05, 10.38, 2.951], [1.634, 3.044, 4.585], [9.618, 0.338, 7.443], [1.629, 0.209, 5.005], [5.396, 2.789, 10.54], [3.97, 3.217, 6.08], [2.836, 1.007, 9.993], [9.256, 5.441, 1.903], [2.497, 8.644, 10.156], [7.095, 0.426, 8.224], [5.774, 7.804, 2.938], [9.585, 0.262, 4.748], [5.471, 1.182, 6.262], [5.371, 8.483, 7.481], [2.011, 10.434, 1.115], [4.241, 7.607, 5.251], [1.679, 3.717, 7.311], [2.828, 3.009, 1.038], [8.978, 0.605, 10.027], [9.679, 3.966, 4.019], [9.507, 6.534, 4.342], [3.055, 5.691, 6.368], [8.72, 9.198, 8.562], [6.405, 7.005, 9.373], [0.313, 9.356, 2.783], [3.713, 1.519, 4.131], [3.875, 10.097, 5.837], [1.244, 6.109, 8.363], [9.793, 6.995, 9.015], [7.946, 1.857, 6.174], [0.488, 5.438, 5.82], [6.329, 2.977, 8.039], [0.603, 1.654, 0.458], [7.035, 10.688, 0.585], [1.312, 1.465, 2.713], [7.336, 5.176, 3.717], [0.583, 6.7, 2.134], [4.798, 5.232, 4.296], [1.083, 7.611, 4.495], [5.596, 5.963, 6.831], [6.309, 9.169, 5.199], [5.793, 3.829, 2.07], [0.638, 2.005, 8.821], [7.767, 2.301, 0.848], [4.902, 5.038, 9.41], [5.993, 2.936, 4.424], [0.671, 10.447, 9.697]], "Si": [[10.803, 5.445, 1.394], [8.604, 10.802, 8.616], [2.419, 10.58, 6.372], [10.725, 6.948, 5.289], [10.695, 5.655, 9.147], [8.924, 5.264, 3.492], [2.081, 1.552, 4.198], [6.735, 1.612, 7.183], [4.803, 2.15, 5.149], [5.188, 3.508, 9.034], [2.942, 9.203, 0.786], [6.653, 9.036, 3.625], [1.36, 2.688, 1.525], [6.596, 3.389, 0.736], [4.462, 6.067, 5.657], [1.74, 9.451, 8.996], [5.629, 10.561, 1.389], [4.618, 7.781, 1.798], [5.979, 4.329, 3.609], [1.27, 7.961, 2.885], [10.843, 3.05, 7.828], [1.232, 1.068, 9.939], [9.439, 1.18, 6.054], [1.669, 5.365, 7.023], [9.145, 7.835, 7.812], [6.278, 7.155, 7.749], [4.917, 8.9, 5.969], [3.002, 2.687, 7.247], [5.83, 5.927, 10.427], [8.386, 0.719, 0.666]]}}, "run_times": ["melt and quench on the learned potential PET-MAD-S 1.6 (with VASP's single points, to correct its pressure), 6 runs (97 to 100 atoms): 5,489 to 6,370 s each on 4 vCPUs (AMD EPYC).", "r²SCAN+rVV10 relaxation in VASP, 6 runs (97 to 100 atoms): 258 to 572 s each on 16 vCPUs (AMD EPYC).", "r²SCAN response to a field in VASP, 4 runs (97 to 100 atoms): 805 to 2,055 s each on 16 vCPUs (AMD EPYC, Intel Xeon).", "r²SCAN response to a field in VASP (again, by damped steps, as the Born charges had missed their sum rule), 3 runs (97 to 100 atoms): 1,116 to 1,960 s each on 16 vCPUs (AMD EPYC, Intel Xeon).", "r²SCAN+rVV10 force constants in VASP, 4 runs (97 to 100 atoms): 421 to 723 s each on 16 vCPUs (AMD EPYC).", "r²SCAN+rVV10 elastic constants in VASP, 6 runs (97 to 100 atoms): 551 to 983 s each on 16 vCPUs (AMD EPYC).", "HSE06 levels in VASP, 4 runs (97 to 100 atoms): 91 to 182 s each on 16 vCPUs (AMD EPYC).", "r²SCAN optical spectrum in VASP, 4 runs (97 to 100 atoms): 405 to 739 s each on 16 vCPUs (AMD EPYC, Intel Xeon)."]}